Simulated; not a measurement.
{"formula": "NaBaAgSnSe4", "space_group": "I-4", "property": "spin–orbit splittings at the band edges", "method": {"name": "r²SCAN with spin–orbit coupling", "program": "dft", "known_error": "In our tests on 11 semiconductors with no atom heavier than tellurium, r²SCAN's split-off energies were typically 5% under the measured ones (in Carrier and Wei, arXiv:cond-mat/0403409), while its gaps are usually too narrow, and its spin splittings have had only one test against measurement (Sakano et al., arXiv:1205.3005)."}, "notes": ["The bands, and so the gap, were made self-consistent with spin–orbit coupling, with no atom moved.", "Coordinates of k are in the reciprocal axes of the conventional cell.", "The remaining notes are on the crystal's structure and ground state.", "r²SCAN+rVV10 puts Cu's and Ag's filled d levels too high, so such a compound's gap is typically 0.6 to 1.1 eV too narrow, and can close."], "structure": {"cell": {"a": 7.429, "c": 8.273}, "sites": [["Na", "2a", 0, 0, 0], ["Ag", "2b", 0, 0, 0.5], ["Ba", "2c", 0, 0.5, 0.25], ["Sn", "2d", 0, 0.5, 0.75], ["Se", "8g", 0.1917, 0.2919, 0.5791]], "relaxed_in": "r²SCAN+rVV10", "starting_structure": "a calculated one from the Open Quantum Materials Database"}, "values": {"r²SCAN_gap_without_the_coupling_eV": 1.19, "r²SCAN_gap_with_the_coupling_eV": 1.18, "valence_top_at": "near k = (0.02, 0, 0.98)", "conduction_bottom_at": "Γ", "valence_spin_splitting_meV": 5, "valence_spin_splitting_coefficient_α_eV_Å": 0.16, "conduction_spin_splitting_meV": 0, "conduction_spin_splitting_coefficient_α_eV_Å": "under 0.05"}, "ground_state": {"method": "r²SCAN+rVV10", "program": "dft", "energy_above_hull_meV_per_atom": 8, "magnetic_order": "none"}, "notes_on_the_results": {"notes": ["Without the coupling, neither edge is a threefold level that lies clear of the other bands, so no split-off energy is given.", "Spins at the valence edge: the band's two branches lie 5.5 meV apart. The edge lies 0.024 Å⁻¹ from the zone-boundary point k = (0, 0, 1), where time reversal makes them meet, and under 1 meV higher than the band there. Near that point they part by 2αk, with a linear coefficient α of 0.16 eV Å across [0 0 1] and next to nothing along it. The spins turn the opposite way to k as k goes round the point, in Dresselhaus's pattern. Their component along any one axis makes up at most 50% of their squared length, with each direction of k weighted by its splitting squared. Rashba's pattern makes up 0% of the spins' squared length, with the same weights.", "Spins at the conduction edge: the band's two branches lie within 1 meV of each other. Near Γ they have no splitting that is linear in k, or one with a coefficient under 0.05 eV Å."]}, "run_times": {"this_property": ["r²SCAN single point, 2 runs (8 atoms): 9 s (45 k-points) and 29 s (192 k-points) on 4 vCPUs (Intel Xeon).", "r²SCAN single point with band energies, 2 runs (8 atoms, 45 k-points): 19 s (bands at 6 k-points) and 30 s (bands at 41 k-points) on 4 vCPUs (Intel Xeon).", "r²SCAN+SOC single point with band energies (8 atoms, 45 k-points, with a search for the band edges over many further k-points): 27 s on 16 vCPUs (AMD EPYC).", "Together these used 13 vCPU-minutes."]}}